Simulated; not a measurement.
{"formula": "BaMnPdAs2", "space_group": "I-4m2", "property": "Bader charges", "method": {"name": "r²SCAN, with Bader's analysis of the density", "program": "our DFT code", "known_error": "In our tests on over 100 crystals, our DFT code's and VASP's mean charges of an element differed by 0.01 e in the median, and by about 0.3 e at most, in perchlorates, where our DFT code's match a calculation with all the electrons."}, "notes": ["A Bader charge is not an oxidation state: in a salt it's usually smaller, and in an alloy it also counts how the atoms share the space.", "Our own script averages the atoms' charges, and gives any maximum of the density on a bond between two like atoms of a non-metal or metalloid to those atoms.", "Electrons between the atoms, as in an electride, count as an atom's unless the density has a maximum there.", "The remaining notes are on the crystal's structure and ground state.", "r²SCAN can give a metal moments that are too large, or that the real one lacks, and can choose the wrong order."], "caution": "The crystal's structure or ground state is in some doubt; see the notes after the results.", "structure": {"cell": {"a": 4.244, "c": 12.549}, "sites": [["Ba", "2a", 0, 0, 0], ["Mn", "2c", 0, 0.5, 0.25], ["Pd", "2d", 0, 0.5, 0.75], ["As", "4e", 0, 0, 0.3596]], "relaxed_in": "r²SCAN", "starting_structure": "a calculated one from the Alexandria database"}, "values": {"mean_charges_e": {"Ba": 1.34, "Mn": 0.85, "Pd": -0.38, "As": -0.91}, "mean_basin_volumes_Å3": {"Ba": 26.9, "Mn": 13.4, "Pd": 20.4, "As": 26.2}}, "ground_state": {"method": "r²SCAN", "program": "our DFT code", "energy_above_hull_meV_per_atom": 48, "magnetic_order": "antiferromagnetic"}, "notes_on_the_results": {"notes": ["The remaining notes are on the crystal's structure and ground state.", "In its magnetic order, a distortion shifts atoms by up to 0.03 Å, which is averaged out in the structure that is given."]}, "run_times": {"this_property": ["Our DFT code, r²SCAN single point with Bader charges (20 atoms, 288 k-points, spin-polarised): 2.0 min on 16 vCPUs (AMD EPYC)."]}}